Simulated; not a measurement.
{"step": "CCCH(O)O* → HCOO* + C2*", "face": "Mo(321)", "about": "Part of a network of reactions for the thermal atomic layer deposition of Mo on itself. The slab was cut from the crystal at rev-vdW-DF2's lattice (a = 3.149 Å), and is 8.2 Å thick, with its lowest 45% of atoms held. It has narrow (110) terraces, between close-packed steps. In rev-vdW-DF2's tests of this slab with Cl, CO and an adatom, a finer k-mesh than the energies' moved an energy of adsorption by up to 0.02 eV (0.9%), a wider cell (where the site was the same) by 0.010 eV (0.5%), and more held layers by 0.007 eV (0.4%), where the percentages are of those energies' mean size.", "method": "Plane-wave PAW DFT in our DFT code. rev-vdW-DF2 made the structures and vibrations, from starts that learned potentials proposed, and r²SCAN+rVV10, optB88-vdW and RPBE are single points on those structures. optB88-vdW is close kin to rev-vdW-DF2, so their agreement shows little, and RPBE has no dispersion, so it binds large fragments too weakly. A star marks what is adsorbed. Each fragment is alone in its cell on a clean face, where a film that grows is crowded and rough. Energies are electronic, with no zero-point energy unless they say so. The slab is Mo66, with its lowest 30 atoms held, in a cell of 1.11 nm² by 25 Å, with a dipole correction. Its k-mesh is 2×2 shifted for structures and 3×3 for energies, which are extrapolated from a Gaussian smearing of 0.2 eV. Each energy had a search for lower electronic states. rev-vdW-DF2's also tested for a magnet, and the other methods have spin only where it found one. Wavenumbers are with the slab held still, so by the reduced mass the stretch of a bond to one of its atoms is too low, by up to about half where that atom is much the lighter. Reactants and products are each at their lowest found, and apart, from runs that aren't among those timed here. Atoms count as bonded within 1.22 times the sum of their covalent radii plus 0.1 Å, and hollows of different stacking aren't told apart.", "search": "The learned potential PET-MAD began 18 scans and 40 guesses with the bonds half made, and refined the lowest, which it also tried at 24 other places. Another learned potential climbed from 32 copies of the lowest tops. DFT tried 1 of the lowest paths, and a lower one may exist. Moves between sites and conformers are taken to be faster than the step. One calculator jumped between all these structures, which is the likely cause of any warning on its trajectory's energy.", "known_errors": ["Against 15 barriers of small molecules on Ru, Rh, Ir and NiAl, derived from measurements (three are those of functionals that match molecular beams, one of them RPBE), the mean absolute error was 0.41 eV (46% of the mean size) in rev-vdW-DF2, 0.50 (55%) in r²SCAN+rVV10, 0.35 (39%) in optB88-vdW and 0.16 (18%) in RPBE. On average rev-vdW-DF2 put the 7 from the gas 0.56 eV (77%) too low, the 5 splittings on the surface 0.29 eV (31%) too low and the 3 recombinations 0.28 eV (22%) too high. In rev-vdW-DF2, 29 differences between them of over 0.2 eV (0.87 on average) were 58% off, and 86% had the right sign. So rev-vdW-DF2 missed our pass mark (0.2 eV and 25%, with differences under 50% off and 85% right in sign). RPBE met it. Trends between faces are barely tested. No measured case had a halogen, a precursor or a large ligand, or was on Mo or a silicide.", "A random 162 steps were searched again on PET-MAD alone, about three times as hard and from another seed. In rev-vdW-DF2 its top was over 0.1 eV lower (about 14% of a typical barrier) in 24, and that much higher in 11. Only 10 of the lower ones were converged saddles that lead to the products, and those were at most 0.5 eV lower.", "As a test of the program alone, VASP made r²SCAN+rVV10 single points on the same structures for 1099 steps of smaller fragments without spin. Its barriers differed from our DFT code's by a mean 0.004 eV (0.6% of their mean size), and by at most 0.03."], "outcome": "The top is a saddle that was converged on DFT's forces, with a negative curvature along its mode. DFT relaxations from its two sides gave the structures before and after it. Those could stop at 0.05 eV/Å, so either may be a shelf and no true minimum.", "top_above_the_reactants_eV": {"rev-vdW-DF2": 0.36, "r²SCAN+rVV10": 0.36, "optB88-vdW": 0.37, "RPBE": 0.3, "range": "0.07 eV, 20% of their mean size (0.01 eV without RPBE)"}, "reaction_energy_eV": {"rev-vdW-DF2": -0.36, "r²SCAN+rVV10": -0.36, "optB88-vdW": -0.43, "RPBE": -0.97, "range": "0.61 eV, 115% of their mean size (0.07 eV without RPBE)", "signs": "agree"}, "rates": {"about": "By transition-state theory, at kT/h over the highest in free energy of the top and the two sides, with no tunnelling, diffusion or count of equivalent paths. Where two fragments meet, a constant is per site, and is to be multiplied by both coverages. The adsorbate's atoms vibrate harmonically on a rigid slab, with imaginary modes and those under 50 cm⁻¹ raised to that, which understates the entropy of what is loosely bound.", "°C": [200, 300, 400], "forward": {"rev-vdW-DF2_zero_point_change_to_the_top_eV": -0.05, "rev-vdW-DF2_prefactor_over_the_top_at_300_°C_per_s": "1.4e+13", "log10_rate_constant_per_s": {"rev-vdW-DF2": [9.8, 10.5, 10.9], "r²SCAN+rVV10": [9.8, 10.5, 10.9], "optB88-vdW": [9.6, 10.3, 10.8], "RPBE": [10.4, 10.9, 11.3], "range": [0.8, 0.6, 0.5], "range_without_RPBE": [0.2, 0.2, 0.1]}}, "backward": {"rev-vdW-DF2_zero_point_change_to_the_top_eV": -0.03, "rev-vdW-DF2_prefactor_over_the_top_at_300_°C_per_s": "5.8e+11", "log10_rate_constant_per_s": {"rev-vdW-DF2": [4.5, 5.8, 6.7], "r²SCAN+rVV10": [4.6, 5.8, 6.7], "optB88-vdW": [3.6, 5.0, 6.0], "RPBE": [-1.4, 0.9, 2.5], "range": [6.0, 4.9, 4.2], "range_without_RPBE": [1.0, 0.8, 0.7]}}}, "in_rev-vdW-DF2": {"apart": {"CCCH(O)O*": "C to 3 Mo; C to 2 Mo; C to 1 Mo; O to 2 Mo; O to 3 Mo", "C2*": "C to 4 Mo; C to 3 Mo", "HCOO*": "O to 1 Mo (×2)"}, "along_the_path": {"before": {"eV_against_the_top_on_the_structures_mesh": -0.37, "parting_C2–C3_Å": 1.55, "bonded": "C to 3 Mo; C to 2 Mo; C to 1 Mo; O to 3 Mo; O to 2 Mo"}, "top": {"eV_against_the_top_on_the_structures_mesh": 0.0, "parting_C2–C3_Å": 2.0, "bonded": "C to 3 Mo (×2); C to 1 Mo; O to 3 Mo; O to 2 Mo"}, "after": {"eV_against_the_top_on_the_structures_mesh": -0.38, "parting_C2–C3_Å": 2.6, "bonded": "C to 4 Mo; C to 3 Mo; C to 1 Mo; O to 3 Mo; O to 2 Mo"}}, "at_the_top": {"bonds_to_the_slab_Å": {"C1–Mo(s)": [2.05, 2.21, 2.44], "C2–Mo(s)": [2.12, 2.26, 2.29], "C3–Mo(s)": [2.46], "O5–Mo(s)": [2.19, 2.24, 2.41], "O6–Mo(s)": [2.16, 2.21]}, "own_bonds_Å": {"C1–C2": 1.38, "C3–H4": 1.1, "C3–O5": 1.39, "C3–O6": 1.36}, "bader_charge_e": -2.56, "bader_charges_e": {"C1": -0.78, "C2": -0.68, "C3": 1.08, "H4": 0.09, "O5": -1.15, "O6": -1.12}, "work_function_eV": {"clean": 4.45, "with_it": 4.4}, "d_band_centre_of_the_bonded_atoms_when_clean_eV": -0.19, "largest_move_of_a_slab_atom_Å": 0.17, "wavenumbers_cm-1": "262i 140 206 272 288 330 390 410 462 522 566 614 860 1001 1099 1261 1268 2995", "structure_Å": "C1 0.00 0.00 0.28; C2 -1.25 -0.47 0.64; C3 -2.33 1.05 1.38; H4 -1.76 1.14 2.32; O5 -2.08 2.09 0.49; O6 -3.63 0.72 1.55; Mo(s) -1.14 -0.19 -1.61; Mo(s) 1.76 0.43 -0.67; Mo(s) -0.20 2.26 -0.62; Mo(s) -3.27 -0.82 0.07; Mo(s) -1.17 -2.67 0.01; Mo(s) -3.12 1.73 -1.46; Mo(s) -2.20 4.21 -0.64; Mo(s) -5.27 0.98 0.08"}}, "run_times": ["a search for a fragment's poses with the learned potential PET-MAD (72 atoms): 535 s on 16 vCPUs (AMD EPYC).", "a search for a step's saddles with the learned potential PET-MAD (72 atoms): 334 s on 16 vCPUs (AMD EPYC).", "rev-vdW-DF2 search for a saddle and its ends in our DFT code, with the learned potential PET-MAD choosing the steps (72 atoms): 382 s on 16 vCPUs (AMD EPYC).", "rev-vdW-DF2 relaxation of a slab in our DFT code (66 atoms): 29 s on 16 vCPUs (AMD EPYC).", "rev-vdW-DF2 single point on a slab in our DFT code, with a search for lower electronic states, 3 runs (66 to 72 atoms): 16 to 735 s each on 16 vCPUs (AMD EPYC, Intel Xeon).", "r²SCAN+rVV10 single point on a slab in our DFT code, with a search for lower electronic states, 2 runs (66 to 72 atoms): 117 to 455 s each on 16 vCPUs (AMD EPYC, Intel Xeon).", "optB88-vdW single point on a slab in our DFT code, with a search for lower electronic states, 2 runs (66 to 72 atoms): 36 to 123 s each on 16 vCPUs (AMD EPYC, Intel Xeon).", "RPBE single point on a slab in our DFT code, with a search for lower electronic states, 2 runs (66 to 72 atoms): 34 to 52 s each on 16 vCPUs (AMD EPYC).", "searches for saddles and their ends with a learned potential, and not DFT (72 atoms): 19 s on one shared H100.", "rev-vdW-DF2 force constants of an adsorbate by finite differences in our DFT code (72 atoms): 1,040 s on 16 vCPUs (Intel Xeon)."]}